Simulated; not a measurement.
{"formula": "Ti3Mn2Ga", "space_group": "P4/mmm", "property": "relaxed structure and formation energy", "method": {"name": "r²SCAN", "program": "dft", "known_error": "On alloys and other crystals with few anions or none in our tests, it missed measured formation enthalpies by 0.05 eV per atom and volumes by 1.5% on average. Its competing phases and elements may have used any of our builds. Put on one zero, their energies agreed within 0.13 meV per atom in nine of ten, but about one magnetic run in fifty ended in another state."}, "notes": ["A learned potential took the relaxation's first steps, and DFT finished it. No distortion of lower symmetry was looked for, except any that an order of spins or orbitals brings, so the crystal may be unstable against one.", "In our tests the cohesive energies of 22 transition metals missed by 0.4 eV per atom on average, and a compound carries its elements' errors in proportion.", "The states at the Fermi level are averaged over about 0.1 eV.", "A label such as Ti1 counts that element's sites, in the structure's order.", "The formation energy is relative to ω-Ti (lower in r²SCAN than its usual form), antiferromagnetic δ-Mn (lower in r²SCAN than its usual form) and α-Ga.", "Our list of phases has no other structure of this formula, so none was compared."], "structure": {"cell": {"a": 3.042, "c": 9.015}, "sites": [["Ti", "1a", 0, 0, 0], ["Ti", "2g", 0, 0, 0.3131], ["Mn", "2h", 0.5, 0.5, 0.1698], ["Ga", "1d", 0.5, 0.5, 0.5]], "relaxed_in": "r²SCAN", "before_relaxation": {"source": "a calculated one from the Open Quantum Materials Database", "space_group": "P4/mmm", "cell": {"a": 3.04, "c": 9.044}, "sites": [["Ti", "1a", 0, 0, 0], ["Ti", "2g", 0, 0, 0.3128], ["Mn", "2h", 0.5, 0.5, 0.1679], ["Ga", "1d", 0.5, 0.5, 0.5]]}}, "values": {"formation_energy_eV_per_atom": -0.283, "energy_above_hull_meV_per_atom": 17, "cohesive_energy_eV_per_atom": 4.17, "band_gap_eV": 0.0, "states_at_fermi_level_per_eV_per_atom": 0.45, "unenhanced_sommerfeld_coefficient_mJ_per_K2_per_mol_of_atoms": 1.06, "density_g_per_cm3": 6.43, "volume_Å3_per_atom": 13.9, "magnetic_order": "none", "dimensions_of_bonding": 3, "is_polar": false, "nearest_neighbours_Å": {"Ti–Mn": 2.51, "Ti–Ga": 2.73}, "neighbours": {"Ti1": "8 Mn at 2.64 Å and 6 Ti (2 at 2.82 and 4 at 3.04 Å)", "Ti2": "4 Mn at 2.51 Å, 4 Ga at 2.73 Å and 6 Ti (1 at 2.82, 4 at 3.04 and 1 at 3.37 Å)", "Mn": "8 Ti (4 at 2.51 and 4 at 2.64 Å), 1 Ga at 2.98 Å and 5 Mn (4 at 3.04 and 1 at 3.06 Å)", "Ga": "8 Ti at 2.73 Å, 2 Mn at 2.98 Å and 4 Ga at 3.04 Å"}, "lowest_mixture_of_other_formulas": [{"formula": "Ti2MnGa", "space_group": "F-43m", "share_of_atoms": 0.667, "formation_energy_eV_per_atom": -0.387, "structure_is_from": "the Materials Project"}, {"formula": "TiMn", "space_group": "Pm-3m", "share_of_atoms": 0.333, "formation_energy_eV_per_atom": -0.124, "structure_is_by_analogy": true}], "energy_above_that_mixture_meV_per_atom": 17}, "notes_on_the_results": {"notes": ["The hull is built from a list of measured and predicted phases of these elements, in the same method. Most of those were relaxed by a learned potential and then loosely by DFT, which in a few left the potential's cell as it was. Where a further search of such a phase's structure and magnetic order ended lower and lowers the hull, that result counts.", "The relaxed crystal is itself among the listed phases, one from OQMD.", "No lower state came from starting with parallel or opposed spins. The first, coarse run had moments, which died in the relaxation."]}, "run_times": {"relaxation_and_ground_state": ["The learned potential PET-OMat, first guess at the structure, which DFT may not use (6 atoms): 7 s on 4 vCPUs (Intel Xeon).", "r²SCAN single point, 17 runs: from 8 s (6 atoms, 588 k-points, light settings) to 33 s (12 atoms, 324 k-points, spin-polarised, light settings) on 4 vCPUs (AMD EPYC), summing to 4.9 min.", "r²SCAN single point, 2 runs (12 atoms, 400 k-points, spin-polarised, light settings): 14 to 16 s each on 16 vCPUs (AMD EPYC).", "r²SCAN relaxation, 4 runs (6 atoms, spin-polarised): from 15 s (432 k-points, 6 steps) to 19 s (392 k-points, 11 steps) on 16 vCPUs (AMD EPYC), summing to 69 s.", "r²SCAN single point, 5 runs (spin-polarised, light settings): from 23 s (6 atoms, 432 k-points) to 3.2 min (12 atoms, 243 k-points) on 4 vCPUs (AMD EPYC), summing to 5.4 min.", "r²SCAN single point with band energies (6 atoms, 486 k-points, bands at 234 k-points): 16 s on 4 vCPUs (AMD EPYC).", "Together these used 69 vCPU-minutes."]}}